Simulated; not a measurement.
{"formula": "LaCu2Sn2", "space_group": "C2/m", "property": "orbital make-up of the electronic states", "method": {"name": "r²SCAN, with Löwdin's projections of the states", "program": "our DFT code", "known_error": "In our tests on 61 crystals, our DFT code and VASP agreed within 0.05 eV on a centre and 1 point on a share nine times in ten, but another choice of orbitals often changes a share by 10 to 60% of itself, and typically moves a centre by 0.1 eV, or by 0.3 for an early metal's d and 0.7 for a metal's p."}, "notes": ["Our DFT code projects the states on free atoms' orbitals, made orthogonal by Löwdin's method, and our own script averages over energy, so counts and shares are approximate.", "A shell's centre is the mean energy of the middle 80% of its filled states, over all its element's atoms, and its marks are the means around their 10% and 90% points. Its count includes its share of the bonds, so a formally empty shell has one too.", "Energies are from the Fermi level, and states are counted down to −12 eV, or −17 for La 5d, Sn 5s and Sn 5p. A shell may have gaps between its marks, so its centre is a mean and needn't be a level. Weight in a distant band can pull a mark far out, and the centre too.", "Densities of states are of both spins, and are converged to about 5%, except beside narrow peaks and in dips. Those at the Fermi level are averaged over about 0.1 eV, so beside a steep edge they take in its tail.", "The rest of the states lies in shells that aren't named, such as most elements' outer s, or in no orbital, as between the atoms. Most metals' empty p shells aren't projected on, so their neighbours' counts and shares take in part of that weight.", "The d shell of La is wide enough to take in part of the neighbours' states, so its weight in the filled states and at the Fermi level can be too high.", "The f shell of La is empty in the free atom, so its count is mixed in from other states, and its weight in the filled states and at the Fermi level depends much on the projection.", "These states are calculated without spin–orbit coupling, which would split Sn 5p."], "values": {"filled_shells": {"La 5d": {"electrons_per_atom": 2.2, "centre_eV": -2.29, "lower_mark_eV": -7.0, "upper_mark_eV": -0.4}, "La 4f": {"electrons_per_atom": 0.2, "centre_eV": -1.63, "lower_mark_eV": -4.6, "upper_mark_eV": -0.2}, "Cu 3d": {"electrons_per_atom": 9.7, "centre_eV": -3.29, "lower_mark_eV": -4.1, "upper_mark_eV": -2.4}, "Sn 5s": {"electrons_per_atom": 1.4, "centre_eV": -7.6, "lower_mark_eV": -9.4, "upper_mark_eV": -2.6}, "Sn 5p": {"electrons_per_atom": 3.0, "centre_eV": -2.79, "lower_mark_eV": -5.8, "upper_mark_eV": -0.7}}, "states_at_the_fermi_level_per_eV_per_atom": 0.28, "mean_states_per_eV_per_atom_in_ranges_from_the_fermi_level": {"−1.5 to 0 eV": 0.53, "−0.3 to 0 eV": 0.33, "0 to 0.3 eV": 0.26, "0 to 1.5 eV": 0.34}, "shares_at_the_fermi_level_percent": {"Sn 5p": 38, "La 5d": 32, "Cu 3d": 10, "La 4f": 6, "Sn 5s": 4, "the rest": 10}, "states_at_the_fermi_level_per_eV_per_atom_of_its_element": {"La 5d": 0.45, "La 4f": 0.079, "Cu 3d": 0.073, "Sn 5s": 0.028, "Sn 5p": 0.27}}, "structure": {"cell": {"a": 11.291, "b": 4.356, "c": 4.68, "beta": 110.25}, "sites": [["La", "2a", 0, 0, 0], ["Cu", "4i", 0.2534, 0, 0.8435], ["Sn", "4i", 0.3622, 0, 0.4287]], "relaxed_in": "r²SCAN", "starting_structure": "a calculated one from the Alexandria database"}, "ground_state": {"method": "r²SCAN", "program": "our DFT code", "energy_above_hull_meV_per_atom": 0, "magnetic_order": "none"}, "notes_on_the_results": {"notes": ["Within 1.5 eV of the Fermi level the density of states, per eV and atom and averaged over about 0.1 eV, is highest (0.83) at the upper end of that range. Within 1.5 eV of the Fermi level it is lowest (0.16) at +0.75 eV."]}, "run_times": {"this_property": ["Our DFT code, r²SCAN single point with density of states (5 atoms, 648 k-points, 3,840-point k-mesh for the density of states): 31 s on 16 vCPUs (AMD EPYC)."]}}